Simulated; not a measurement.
{"formula": "LuScCCl2", "space_group": "P3m1", "property": "refractive index and optical absorption", "method": {"name": "r²SCAN+rVV10 by independent particles, moved to HSE06's gap, without excitons, local fields, phonons or spin–orbit coupling", "program": "dft", "known_error": "In our tests on 54 crystals with direct gaps over 1.2 eV, it missed the refractive index measured below the gap by 3% on average, while Abbe numbers were about a quarter too high, and absorption near the edge was often only half the measured."}, "notes": ["Local fields would lower the index and the absorption most for light polarised perpendicular to its layers. In our tests on four layered semiconductors, that index less the one within the layers was 0.2 to 0.6 too high, so a large birefringence may be half the real one, and a small one many times too small or of the wrong sign.", "The onsets share the error of HSE06's gap. In our tests on 150 semiconductors to which it gave 1 to 4 eV, HSE06 missed the measured gap by 0.3 eV on average, and was up to about 1 eV too narrow in ionic ones."], "caution": "The crystal's structure or ground state is in some doubt; see the notes after the results.", "structure": {"cell": {"a": 3.503, "c": 8.963}, "sites": [["Lu", "1a", 0, 0, 0], ["Sc", "1b", "1/3", "2/3", 0.281], ["C", "1c", "2/3", "1/3", 0.1441], ["Cl", "1a", 0, 0, 0.4633], ["Cl", "1b", "1/3", "2/3", 0.8049]], "relaxed_in": "r²SCAN+rVV10", "starting_structure": "a calculated one from the Open Quantum Materials Database"}, "values": {"refractive_index_at_long_wavelengths": 2.58, "electronic_permittivity": 6.64, "refractive_index_at_589_nm": 3.03, "refractive_index_at_589_nm_by_polarisation": {"across c": 3.29, "along c": 2.6}, "birefringence_at_long_wavelengths": 0.314, "birefringence_at_589_nm": 0.688, "abbe_number": null, "onset_of_direct_absorption_at_1_per_μm_eV": 1.91, "onset_above_band_gap_eV": 0.27, "onset_of_direct_absorption_at_10_per_μm_eV": 1.95, "direct_absorption_at_589_nm_per_μm": 22, "efficiency_of_an_ideal_solar_cell_0.5_μm_thick_by_direct_absorption_percent": 20.4}, "ground_state": {"method": "r²SCAN+rVV10", "program": "dft", "energy_above_hull_meV_per_atom": 9, "magnetic_order": "none"}, "notes_on_the_results": {"notes": ["Every transition is moved up by 0.58 eV, which makes the least direct gap 1.91 eV, as in HSE06. The band gap in HSE06 is 1.64 eV, and without phonons nothing is absorbed between the two.", "The transition across r²SCAN+rVV10's least direct gap, at M, is allowed: its Kane energy 2|p|²/m is 1.28 eV, as a mean over polarisations (1.9 across c and 0.00 along c).", "Some polarisation reaches 1 per μm at 1.91 eV, and at 2.28 eV all of them do, a spread of 0.37 eV. By axis, it is first reached at 1.91 eV across c and 2.28 eV along c.", "Up to 9 eV, the mean ε₂, smoothed by 0.1 eV, has peaks of 5.8 at 2.1 eV, 4.7 at 3.6 eV and 7.5 at 6.1 eV.", "Light of 589 nm lies above the direct gap, so the index there is the real part of a complex one, which we haven't tested and which can change fast with the wavelength. The mean index doesn't rise from 656 nm to 486, where it is 3.50 and 2.53, so it has no Abbe number.", "Sunlight (AM1.5G) offers 24.5 mA/cm² above the band gap of 1.64 eV, of which a film 500 nm thick on a mirror, with no reflection at its front, absorbs 16.7 by direct transitions. With only the radiative loss of a perfect absorber with that gap, a film's efficiency would be 20.4%.", "The remaining notes are on the crystal's structure and ground state.", "At its size, the gap in r²SCAN+rVV10 is typically 20 to 40% too narrow, by our tests, and can be under half the real one."]}, "run_times": {"this_property": ["HSE06 single point with band energies (5 atoms, 192 k-points, bands at 3 k-points): 25 s on 16 vCPUs (Intel Xeon).", "r²SCAN+rVV10 single point with independent-particle optics (5 atoms, 243 k-points, 57 bands, k·p interpolation between the k-points): 27 s on 4 vCPUs (Intel Xeon).", "r²SCAN+rVV10 single point with independent-particle optics (5 atoms, 243 k-points, 1 k-point for the optics, 18 empty bands): 17 s on 4 vCPUs (Intel Xeon).", "Together these used 9.6 vCPU-minutes."]}}